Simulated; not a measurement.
{"formula": "SrIr4Ga2Ge4", "space_group": "I-42m", "property": "Mössbauer parameters", "of": {"nucleus": "193Ir"}, "method": {"name": "r²SCAN", "program": "dft", "known_error": "These runs use's own PAW data, which differ from the ground state's."}, "notes": ["Spin–orbit coupling is left out, which can move the gradients at and beside Ir. In our tests it moved some heavy elements' by next to nothing, and Bi's in Bi₂Se₃ by over half.", "The remaining notes are on the crystal's structure and ground state.", "In an intermetallic compound, boride, carbide or silicide of a transition metal, the gap in r²SCAN can be too wide as well as too narrow.", "With spin–orbit coupling a gap in r²SCAN is usually too narrow, so it needn't be nearer the real one than the gap without."], "values": {"sites": {"Ir": {"isomer_shift_mm_per_s": -0.18, "quadrupole_splitting_mm_per_s": -2.32, "Vzz_1e21_V_per_m2": -14.9, "asymmetry": 0.25, "Vzz_axis": "towards a neighbouring Ge"}}}, "structure": {"cell": {"a": 6.685, "c": 8.933}, "sites": [["Sr", "2a", 0, 0, 0], ["Ir", "8i", 0.1668, 0.1668, 0.4066], ["Ga", "4c", 0, 0.5, 0], ["Ge", "8i", 0.1823, 0.1823, 0.6947]], "relaxed_in": "r²SCAN", "starting_structure": "a calculated one, made by putting other elements into a structure from the Materials Project or the Crystallography Open Database and relaxing it with the learned potential PET-OMat"}, "ground_state": {"method": "r²SCAN", "program": "dft", "energy_above_hull_meV_per_atom": 0, "magnetic_order": "none"}, "notes_on_the_results": {"notes": ["The parameters are for atoms at rest. Velocities are for the γ ray of 73 keV. The splitting has the sign of eQVzz, for the ground level's tabulated quadrupole moment Q of +751 mb (Stone, IAEA, INDC(NDS)-0833, 2021).", "By Löwdin's projections in the DFT code, Ir's d orbitals hold 8.07 electrons, and dxy + dx²−y² − (dxz + dyz)/2 − dz² is +0.02, with z along the axis of Vzz. These counts move charge from anions to cations, so they compare only between sites with like neighbours, and to about 0.03 electron. A positive imbalance makes Vzz more positive, but uneven p orbitals, which aren't counted, often outweigh it.", "The isomer shift is against Ir metal, from the density at the nucleus by a straight line that is fitted to the measured shifts of 7 sites. So few sites make the known error itself unsure, and five of them are complex ions, which we calculated in salts of our own choice."]}, "run_times": {"this_property": ["r²SCAN single point with electric field gradients (11 atoms, 192 k-points): 50 s on 4 vCPUs (Intel Xeon).", "r²SCAN single point (11 atoms, 192 k-points): 29 s on 4 vCPUs (AMD EPYC).", "Together these used 5.3 vCPU-minutes."]}}